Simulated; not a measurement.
{"formula": "Tl3InF6", "space_group": "Fm-3m", "property": "elastic stiffness", "method": {"name": "r²SCAN, from the stresses under small strains with the atoms relaxed, at 0 K", "program": "dft", "known_error": "In our tests of r²SCAN on semiconductors and insulators without moments, the bulk modulus was typically 6% from the measured one (167 crystals), and the shear modulus 4%, mostly too high (57)."}, "notes": ["The values leave out spin–orbit coupling.", "The remaining notes are on the crystal's structure and ground state.", "Without spin–orbit coupling, the gap in r²SCAN of a halide of Tl or Pb is typically about 10% too narrow.", "With spin–orbit coupling a gap in r²SCAN is usually too narrow, so it needn't be nearer the real one than the gap without."], "caution": "Some of these results are doubtful; see the notes after them.", "values": {"bulk_modulus_GPa": null, "shear_modulus_GPa": null, "young_modulus_GPa": null, "poisson_ratio": null, "elastically_stable": null, "elastic_constants_GPa": null, "density_g_per_cm3": 6.95}, "structure": {"cell": {"a": 9.303}, "sites": [["Tl", "4a", 0, 0, 0], ["Tl", "8c", 0.25, 0.25, 0.25], ["In", "4b", 0.5, 0.5, 0.5], ["F", "24e", 0.2776, 0, 0]], "relaxed_in": "r²SCAN", "starting_structure": "a calculated one from the Materials Cloud three-dimensional crystals database, as copied in the data set Massive Atomic Diversity"}, "ground_state": {"method": "r²SCAN", "program": "dft", "energy_above_hull_meV_per_atom": 54, "magnetic_order": "none"}, "notes_on_the_results": {"notes": ["A strain of about 1% moves atoms by up to 0.42 Å, and that cell ends about 9 meV per atom below the relaxed crystal. So the crystal is unstable, or only a small barrier keeps it from a lower structure, and there are no reliable elastic constants. Atoms of the site Tl2, counting that element's sites in the structure's order, move furthest, one of them roughly along b, under the strain ε₂ = +1%, ε₅ = −1.5%.", "A linear fit to the stresses all the same gives, in GPa, C₁₁ = 78.4, C₁₂ = 14.1, C₄₄ = −83.4 (atoms relaxed under strains of about 1%). By those the crystal would be mechanically unstable. These numbers may be far off, and don't count as results.", "That fit includes the lower structure's stress, so its numbers aren't this crystal's.", "The remaining notes are on the crystal's structure and ground state.", "Another structure of this formula, one from Alexandria in space group P2_1/c, lies 54 meV per atom below the crystal."]}, "run_times": {"this_property": ["r²SCAN relaxation in a fixed cell for the elastic constants, 2 runs (10 atoms, 5×5×5 k-mesh, 7 steps): 9 to 13 s each on 16 vCPUs (AMD EPYC)."]}}